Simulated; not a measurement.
{"formula": "AgBi2CuO2Se2", "space_group": "P-4m2", "property": "Seebeck coefficient against doping and temperature", "of": {"carriers": "holes"}, "method": {"name": "Boltzmann equation at a constant relaxation time, on HSE06's bands with spin–orbit coupling, as our own script fitted them to its levels and r²SCAN's", "program": "The DFT code and BoltzTraP2 26.3.1", "known_error": "In our tests on 16 doped crystals with gaps under 1 eV in r²SCAN, it missed 66 measured coefficients by 20 μV/K in the median, and nine in ten by under 70. Our checks add no k-points between the lines that a note describes, so a value can occasionally be off by several times what they show, above all where many bands cross near an edge, as in a supercell."}, "notes": ["Each mass is that of one parabolic band with as many holes and the same conductivity or Seebeck coefficient. Those are of the holes alone, and count the undoped crystal's own among them.", "The values without an axis are for grains of all orientations side by side.", "While one sign of carrier conducts, the coefficient depends on how the relaxation time changes with energy, and not on its length. The second set of values has scattering in proportion to the density of states, which in doped crystals missed measurements by more, nearly always falling short, and sometimes had the wrong sign.", "Doping only moves the Fermi level in the static crystal's bands, which is crude at 10²¹ per cm³. Phonon drag and polarons are left out, and whether the crystal can be so doped or so heated isn't calculated.", "The remaining notes are on the crystal's structure and ground state.", "r²SCAN binds monovalent Cu in oxides too weakly against divalent Cu and the metal, by about 0.1 eV for each Cu atom in our test against measurement. So it makes Cu₂O unstable against CuO and Cu, though the real one is stable.", "The ground state's two gaps alone don't show whether spin–orbit coupling has inverted the bands.", "r²SCAN puts Cu's and Ag's filled d levels too high, so such a compound's gap is typically 0.6 to 1.1 eV too narrow, and can close.", "With spin–orbit coupling a gap in r²SCAN is usually too narrow, unless the bands are inverted, so it needn't be nearer the real one than the gap without."], "caution": "Some of these results are doubtful; see the notes after them.", "values": {"net_doping_per_cm3": [1e+18, 1e+19, 1e+20, 1e+21], "seebeck_coefficient_microvolt_per_K": {"300 K": [582, 386, 203, 92], "600 K": [706, 510, 316, 146], "900 K": [165, 550, 369, 182]}, "seebeck_coefficient_with_scattering_by_density_of_states_microvolt_per_K": {"300 K": [510, 313, 126, 4], "600 K": [581, 420, 228, 79], "900 K": [-458, 236, 301, 141]}, "seebeck_coefficient_by_axis_microvolt_per_K": {"a": {"300 K": [585, 388, 206, 96], "600 K": [711, 515, 322, 152], "900 K": [153, 555, 375, 188]}, "c": {"300 K": [572, 375, 191, 72], "600 K": [678, 481, 287, 110], "900 K": [247, 515, 329, 136]}}, "conductivity_over_relaxation_time_1e18_per_ohm_m_s": {"300 K": [0.049, 0.49, 4.6, 31], "600 K": [0.033, 0.33, 3.2, 26], "900 K": [0.057, 0.26, 2.5, 22]}, "conductivity_over_relaxation_time_by_axis_1e18_per_ohm_m_s": {"a": {"300 K": [0.061, 0.6, 5.7, 40], "600 K": [0.042, 0.42, 4.1, 33], "900 K": [0.075, 0.34, 3.3, 29]}, "c": {"300 K": [0.027, 0.27, 2.4, 14], "600 K": [0.015, 0.15, 1.5, 10], "900 K": [0.02, 0.1, 0.99, 7.7]}}, "undoped_seebeck_coefficient_microvolt_per_K": {"600 K": -320, "900 K": -248}, "undoped_seebeck_coefficient_with_scattering_by_density_of_states_microvolt_per_K": {"600 K": -671, "900 K": -443}, "undoped_seebeck_coefficient_by_axis_microvolt_per_K": {"a": {"600 K": -333, "900 K": -260}, "c": {"600 K": -246, "900 K": -145}}, "undoped_conductivity_over_relaxation_time_1e18_per_ohm_m_s": {"600 K": 0.0023, "900 K": 0.067}, "undoped_conductivity_over_relaxation_time_by_axis_1e18_per_ohm_m_s": {"a": {"600 K": 0.003, "900 K": 0.089}, "c": {"600 K": 0.00099, "900 K": 0.022}}, "undoped_carriers_of_each_sign_per_cm3": {"600 K": 1.8e+16, "900 K": 5.9e+17}, "fermi_level_below_the_valence_band_top_eV": {"300 K": [-0.11, -0.05, 0.02, 0.12], "600 K": [-0.29, -0.17, -0.05, 0.09], "900 K": [-0.49, -0.33, -0.15, 0.05]}, "conductivity_mass_in_electron_masses": {"300 K": [0.57, 0.57, 0.61, 0.91], "600 K": [0.85, 0.85, 0.88, 1.1], "900 K": [1.1, 1.1, 1.1, 1.3]}, "seebeck_mass_in_electron_masses": {"300 K": [2.0, 2.0, 2.1, 3.3], "600 K": [2.6, 2.6, 2.7, 3.0], "900 K": [2.7, 2.7, 2.7, 2.7]}, "highest_power_factor_over_relaxation_time_1e10_W_per_m_K2_s": {"300 K": 26, "600 K": 56, "900 K": 73}, "doping_at_that_power_factor_per_cm3": {"300 K": 9e+20, "600 K": 8e+20, "900 K": 1e+21}, "seebeck_coefficient_at_that_power_factor_microvolt_per_K": {"300 K": 96, "600 K": 159, "900 K": 182}, "with_a_coefficient_of_at_least_100_microvolt_per_K": {"highest_power_factor_over_relaxation_time_1e10_W_per_m_K2_s": {"300 K": 26}, "doping_at_that_power_factor_per_cm3": {"300 K": 8e+20}, "seebeck_coefficient_at_that_power_factor_microvolt_per_K": {"300 K": 100}}, "gap_of_these_bands_eV": 0.83}, "structure": {"cell": {"a": 3.949, "c": 9.36}, "sites": [["Ag", "1a", 0, 0, 0], ["Bi", "2g", 0, 0.5, 0.367], ["Cu", "1b", 0.5, 0.5, 0], ["O", "1c", 0.5, 0.5, 0.5], ["O", "1d", 0, 0, 0.5], ["Se", "2g", 0, 0.5, 0.8104]], "relaxed_in": "r²SCAN", "starting_structure": "a calculated one from the Open Quantum Materials Database"}, "ground_state": {"method": "r²SCAN", "program": "dft", "energy_above_hull_meV_per_atom": 27, "magnetic_order": "none"}, "notes_on_the_results": {"notes": ["The bands are r²SCAN's, corrected by a fit to HSE06's own levels at 40 k-points. Near the edges the fit misses a point that is left out of it by about 4 meV, on average.", "The bands have a gap of 0.83 eV, against a gap of 0.39 eV in r²SCAN with spin–orbit coupling.", "Within 0.3 eV of their top, the valence bands have maxima at a point near k = (0.19, 0.18, 0) (4 valleys), at Z (one valley, 0.09 eV lower) and at a point near k = (0.31, 0, 0.5) (4 valleys, 0.10 eV lower). Here k is in the reciprocal axes of the conventional cell. Valleys with a barrier of under 15 meV between them count as one. Where two bands cross, the interpolation can make the crossing look like a valley.", "The sums count the calculated bands' states within 1.2 eV of the band edges, with BoltzTraP2's limit on the Fermi function's argument (fd._FD_XMAX) set to 60. For the second set, our script finds the mean squared velocity at each energy in bins of 0.005 meV, on up to eight randomly shifted k-meshes.", "BoltzTraP2 interpolated the bands from 1,170 k-points that symmetry leaves distinct, and misses further points near the edges by about 1 meV. The crystal's lattice planes lie up to 9.4 Å apart, so each k-point near a band edge was put on a line of 16 across the zone, at right angles to those planes. As a check, the sums were repeated with lines of half as many, and with a Fourier series that is smoother from one line to the next, each time with other random shifts. That changes the given tables of Seebeck coefficients and conductivities by 1% or less, with a coefficient's size taken as at least 86 μV/K and at most 500.", "The undoped crystal's own electrons and holes change the coefficient by 10 μV/K or more up to 10¹⁹ per cm³ at 900 K, and the second set's often at heavier doping and lower temperature too. Those values hang on the gap, and on giving electrons and holes the same relaxation time.", "The undoped values hang on the gap, and the coefficient above all on the assumption that electrons and holes have the same relaxation time. At 600 K they hold only for a perfect crystal, since a real one's defects can outnumber so few carriers. At 300 K so few carriers cross the gap that they aren't given.", "The highest power factor is sought among the dopings of 10¹⁷ to 10²¹ per cm³ that give the coefficient the carriers' own sign, and leave the Fermi level within 0.5 eV of the gap. At 900 K it is still rising at one of those limits. At 300 K its coefficient is under 100 μV/K in size, so the carriers' own conduction of heat would leave a poor thermoelectric."]}, "run_times": {"this_property": ["r²SCAN+SOC single point with band energies, 6 runs (8 atoms, 128 k-points): from 19 s (bands at 71 k-points) to 47 s (bands at 75 k-points) on 16 vCPUs (Intel Xeon), summing to 2.8 min.", "r²SCAN+SOC single point with band energies, 3 runs (8 atoms, 128 k-points): from 29 s (bands at 3 k-points) to 36 s (bands at 6 k-points) on 4 vCPUs (Intel Xeon), summing to 97 s.", "Gaussian-process model of a hybrid's correction to the bands, 3 runs: 1 to 3 s each on 4 vCPUs (Intel Xeon), summing to 6 s.", "HSE06+SOC single point with band energies, 2 runs (8 atoms, 36 k-points, light settings): 77 s (bands at 12 k-points) and 3.1 min (bands at 18 k-points) on 16 vCPUs (Intel Xeon).", "r²SCAN+SOC single point with band energies, 7 runs (8 atoms, 128 k-points): from 41 s to 1.7 min (both of those: bands at 119 k-points) on 16 vCPUs (Intel Xeon), summing to 7.0 min.", "BoltzTraP2, band interpolation and Boltzmann transport, 3 runs (8 atoms, 12 bands): from 46 s to 72 s (both of those: 1,170 irreducible k-points) on 4 vCPUs (AMD EPYC), summing to 2.9 min.", "BoltzTraP2, band interpolation and search for valleys (8 atoms, 12 bands, 344 irreducible k-points): 22 s on 4 vCPUs (AMD EPYC).", "Together these used 4.1 vCPU-hours."]}}